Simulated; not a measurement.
{"formula": "Sc2MnSnC", "space_group": "P4/mmm", "property": "magnetic ground state among collinear orders", "method": {"name": "r²SCAN", "program": "dft", "known_error": "On metals of V to Ni other than oxides and halides in our tests, it told rightly whether a magnet has a net moment or is an antiferromagnet in 82 of 96, made strong magnets' net moments 14% too large on average, and gave moments to 13 of 22 that have no magnetic order. Its competing phases and elements may have used any of our builds. Put on one zero, their energies agreed within 0.13 meV per atom in nine of ten, but about one magnetic run in fifty ended in another state."}, "notes": ["The moments are spins alone, and a site's is that within a sphere whose radius is about 0.4 of its atom's shortest bond.", "The values with spin–orbit coupling rest on a further run, with no atom moved and the spins started along c. All the others leave it out.", "Plain r²SCAN's moments in the antiferromagnetic metals that we tested were about right where the measured ones are large, but 1 to 2 μB too high where those are about 2 μB or less. Plain r²SCAN also gives moments, small or large, to many metals that have no magnetic order."], "caution": "Some of these results are doubtful; see the notes after them.", "structure": {"cell": {"a": 4.568, "c": 4.097}, "sites": [["Sc", "2e", 0, 0.5, 0.5], ["Mn", "1a", 0, 0, 0], ["Sn", "1c", 0.5, 0.5, 0], ["C", "1b", 0, 0, 0.5]], "relaxed_in": "r²SCAN", "starting_structure": "a calculated one from the Alexandria database"}, "values": {"magnetic_order": "antiferromagnetic", "kind_of_order_is_decided_in_this_method": true, "net_moment_μB_per_formula_unit": 0.0, "site_moments_μB": {"Mn": [3.35, -3.35]}, "with_spin_orbit": {"sizes_of_spin_moments_μB": {"Mn": 3.35}}, "without_it_on_the_same_k_points": {"sizes_of_spin_moments_μB": {"Mn": 3.35}}, "list_of_orders": [{"order": "the ground state's order (spins opposed in all of the Mn–Mn pairs at 4.21 Å and half at 4.53 Å)", "energy_meV_per_magnetic_atom": -188}, {"order": "spins opposed in all of the Mn–Mn pairs at 4.21 Å and none at 4.53 Å", "energy_meV_per_magnetic_atom": -105}, {"order": "spins opposed in none of the Mn–Mn pairs at 4.21 Å and half at 4.53 Å", "energy_meV_per_magnetic_atom": -95}, {"order": "spins opposed in all of the Mn–Mn pairs at 4.21 Å and all at 4.53 Å", "energy_meV_per_magnetic_atom": -71}, {"order": "parallel spins", "energy_meV_per_magnetic_atom": 0}]}, "ground_state": {"method": "r²SCAN", "program": "dft", "energy_above_hull_meV_per_atom": 0}, "notes_on_the_results": {"notes": ["By their coarse meshes of k-points, the list's energies can be several meV off.", "Spins are opposed in all of the Mn–Mn pairs at 4.10 Å and in half at 4.57 Å. The spins form alternating (101) layers, 3.1 Å apart.", "This is the lowest state found from six collinear starts. The list's distances and energies, per Mn, are from rougher runs with fewer k-points, on the structure relaxed from parallel spins. With the two compared states relaxed and with the full k-points, this state lies 227 meV per Mn below parallel spins. The list leaves out further states, from −66 up.", "In its magnetic order, a distortion strains the crystal by up to 0.3%, which is averaged out in the structure that is given."]}}